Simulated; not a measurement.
{"material": "ZrSi₂ on 4H-SiC(0001)", "family": "contacts to silicon carbide", "design": {"semiconductor": "4H-SiC", "face": "(0001)", "contact": "ZrSi2"}, "name": "ZrSi₂ on 4H-SiC(0001)", "semiconductor": "4H-SiC", "semiconductor_face": "(0001)", "contact": "ZrSi2", "contact_structure": "C49", "contact_space_group": "Cmcm", "spin": "none, so any magnetic order is left out", "terminating_element": null, "segregated_element": null, "method": "Periodic cells of alternating semiconductor and contact, each with two interfaces and its own orientation of the contact, which takes the strain. The learned potential PET-MAD chose each cell's endings and arrangement. Our DFT code then relaxed all but the semiconductor's middle in r²SCAN (PAW, 480 eV). A barrier joins r²SCAN's Fermi level to the bulk's HSE06 band edges through the electrostatic potential in that middle, with spin–orbit coupling in the valence edge. It is the named face's, and the interface energy is the mean of that face's and the opposite one's. The interface energy is against the bulk semiconductor and the strained contact, whose strain energy is the learned potential's, at the chemical potentials given, and against the pure element for any added atoms. A relaxation has settled once its forces are under 0.12 eV/Å and the next step promises under 0.03 eV, or once they are under 0.35 eV/Å and two steps have gained under 0.03 eV.", "check_against_measurements": {"summary": "This method failed its comparison with measurements on such contacts. Against 8 published barriers of cleanly laid or reacted contacts on bare 6H-SiC, it was 0.39 eV off (root mean square), and 0.18 eV too high on average. Seven more, on oxygen-covered 3C-SiC, were 0.71 eV too low. Over all 15, the difference between two contacts was 0.51 eV off, which is worse than the 0.41 eV of predicting none, and had the right sign in only 12 of 23 pairs that differ by 0.2 eV or more. Most compounds, and interface energies, are unchecked. The calculated gaps are 0.11 to 0.14 eV under the measured ones in Hara's thesis (Kyoto University). So these values are this method's, and aren't known to be a real contact's.", "properties": {}}, "notes": ["with one cell, the barrier is that of the arrangement found, and another search could give a different one", "on this polar face the barrier is rough, as the potential's slope in the semiconductor's middle is followed in a straight line to the face", "every interface is clean and at 0 K; the search lets the outer 3 to 4 Å of each crystal mix, which for a reactive metal can take up most or all of the contact, as that may be only 11 Å thick", "the search is short and can miss the lowest arrangement, and the barriers have no image lowering or band bending", "the k-mesh is shifted to leave out the zone's centre, so states at a band's very edge aren't sampled; a negative barrier means that the Fermi level lies in the band, and its size is rough", "VASP supplied the band edges' small steps from the k-mesh to the true extrema, and the spin–orbit shift", "the search could add or remove outer atoms, so the element that meets the contact needn't be the one that usually ends this face"], "electron_barrier_eV": 0.78, "hole_barrier_eV": 2.35, "hse06_band_gap_eV": 3.14, "interface_energy_J_per_m2": 1.79, "values_are": "means over the cells", "cells_without_a_result": 0, "barrier_standard_error_eV": 0.27, "barrier_standard_error_is": "from the 0.27 eV by which such a contact's cells usually scatter", "chemical_potentials_against_the_elements_eV": {"Si": -0.36, "C": -0.36, "Zr": -1.27}, "cells": [{"contact_face": "(010)", "contact_strains_percent": [2.5, -1.4], "area_angstrom2": 41.0, "formula": "C45Si68Zr13", "electron_barrier_eV": 0.78, "hole_barrier_eV": 2.35, "interface_energy_J_per_m2": 1.79, "rough_electron_barrier_at_the_opposite_face_eV": 1.85, "k_mesh": [6, 4, 1], "largest_force_eV_per_angstrom": 0.105, "relaxation_settled": true, "thickest_mixed_layer_angstrom": 0.0, "contact_atoms": 36, "contact_atoms_over_3.6_angstrom_from_the_semiconductors": 24, "structure_from_the_learned_potential": {"lattice_angstrom": [[0.0, 5.327, 0.0], [-7.689, -2.664, 0.0], [-0.964, -0.958, 37.822]], "species": ["Zr", "Zr", "Zr", "Si", "Si", "Si", "Si", "Si", "Si", "Zr", "Zr", "Zr", "C", "C", "C", "C", "C", "Si", "Si", "Si", "Si", "Si", "C", "C", "C", "C", "C", "Si", "Si", "Si", "Si", "Si", "C", "C", "C", "C", "C", "Si", "Si", "Si", "Si", "Si", "C", "C", "C", "C", "C", "Si", "Si", "Si", "Si", "Si", "C", "C", "C", "C", "C", "Si", "Si", "Si", "Si", "Si", "C", "C", "C", "C", "C", "Si", "Si", "Si", "Si", "Si", "C", "C", "C", "C", "C", "Si", "Si", "Si", "Si", "Si", "C", "C", "C", "C", "C", "Si", "Si", "Si", "Si", "Si", "C", "C", "C", "C", "C", "Si", "Si", "Si", "Si", "Si", "Zr", "Si", "Si", "Si", "Si", "Si", "Zr", "Zr", "Zr", "Si", "Si", "Si", "Si", "Si", "Si", "Zr", "Zr", "Zr", "Si", "Si", "Si", "Si", "Si", "Si"], "cartesian_positions_angstrom": [[-7.496, -0.138, -15.502], [-2.363, -0.141, -15.505], [-4.94, 2.518, -15.497], [-4.939, -0.158, -14.719], [-2.374, 2.515, -14.708], [-7.499, 2.546, -14.647], [-3.663, 1.144, -13.224], [-1.055, 3.772, -13.19], [-6.222, -1.384, -13.131], [-6.187, 1.31, -12.328], [-3.578, 3.781, -12.297], [-1.18, 1.065, -12.258], [-3.038, -0.055, -10.448], [-7.673, -2.656, -10.435], [-4.642, 2.685, -10.43], [-1.577, 2.598, -10.436], [-6.152, 0.097, -10.323], [-1.514, 4.382, -9.824], [-3.11, 1.73, -9.821], [-7.657, -0.853, -9.785], [-4.648, -0.843, -9.776], [-6.155, 1.848, -9.685], [-1.532, 4.421, -7.902], [-3.087, 1.758, -7.9], [-7.693, -0.888, -7.875], [-4.611, -0.885, -7.871], [-6.154, 1.798, -7.819], [-1.543, 0.874, -7.272], [-3.072, 3.538, -7.269], [-0.007, 3.55, -7.24], [-4.61, 0.889, -7.238], [-6.153, -1.757, -7.226], [-1.539, 0.884, -5.364], [-6.151, -1.768, -5.338], [-7.691, 0.887, -5.346], [-3.074, 3.548, -5.362], [-4.612, 0.888, -5.344], [-7.695, -0.889, -4.726], [-4.609, -0.888, -4.726], [-6.152, 1.777, -4.726], [-1.54, 4.438, -4.731], [-3.072, 1.775, -4.731], [-7.69, -0.888, -2.836], [-4.614, -0.888, -2.836], [-6.152, 1.776, -2.836], [-1.538, 4.44, -2.836], [-3.076, 1.776, -2.836], [-6.152, 0.0, -2.205], [-3.076, 0.0, -2.205], [-4.614, 2.664, -2.205], [0.0, 0.0, -2.205], [-1.538, 2.664, -2.205], [-6.152, 0.0, -0.312], [-3.076, 0.0, -0.312], [-4.614, 2.664, -0.312], [0.0, 0.0, -0.312], [-1.538, 2.664, -0.312], [-7.69, -0.888, 0.312], [-4.614, -0.888, 0.312], [-6.152, 1.776, 0.312], [-1.538, 4.44, 0.312], [-3.076, 1.776, 0.312], [-7.69, -0.888, 2.199], [-4.614, -0.888, 2.199], [-6.152, 1.776, 2.199], [-1.538, 4.44, 2.199], [-3.076, 1.776, 2.199], [-1.538, 0.888, 2.83], [-6.152, -1.776, 2.83], [-7.69, 0.888, 2.83], [-3.076, 3.552, 2.83], [-4.614, 0.888, 2.83], [-1.532, 0.892, 4.73], [-6.151, -1.778, 4.737], [-7.688, 0.889, 4.729], [-3.08, 3.556, 4.73], [-4.614, 0.888, 4.728], [-7.683, -0.883, 5.352], [-4.619, -0.882, 5.354], [-6.15, 1.768, 5.353], [-1.539, 4.44, 5.339], [-3.074, 1.778, 5.337], [-3.076, 1.777, 7.222], [-1.537, 4.438, 7.227], [-7.68, -0.878, 7.258], [-6.149, 1.764, 7.259], [-4.623, -0.878, 7.26], [-7.691, 2.665, 7.846], [-4.606, 2.667, 7.852], [-3.068, 0.005, 7.854], [-1.546, 2.663, 7.855], [-6.153, -0.0, 7.925], [-7.693, 2.668, 9.727], [-4.601, 2.669, 9.734], [-3.043, -0.001, 9.744], [-1.568, 2.653, 9.753], [-6.148, -0.003, 9.944], [-1.51, 4.422, 10.36], [-6.15, 1.852, 10.371], [-3.1, 1.751, 10.385], [-0.082, 1.738, 10.418], [-4.518, -0.918, 10.426], [-6.36, 0.034, 12.624], [-5.869, 2.668, 12.63], [-1.167, 4.336, 12.665], [-3.524, 1.657, 12.741], [-0.986, 1.332, 12.753], [-3.814, -1.219, 12.796], [-2.066, 2.88, 14.83], [-7.25, -2.504, 14.885], [-4.534, 0.279, 15.04], [-7.136, 0.18, 15.595], [-4.647, 2.932, 15.708], [-2.039, 0.213, 15.754], [-3.337, -1.115, 17.26], [-0.756, 1.586, 17.202], [-5.918, 1.554, 17.2], [-3.333, 1.568, 18.032], [-0.769, 4.229, 18.032], [-5.908, -1.102, 18.032], [-2.05, 2.891, 20.172], [-7.181, -2.431, 20.174], [-4.615, 0.23, 20.169], [-4.617, 2.892, 20.177], [-2.05, 0.23, 20.174], [-7.175, 0.238, 20.179]]}, "structure_relaxed_in_r2scan": {"lattice_angstrom": [[0.0, 5.327, 0.0], [-7.689, -2.664, 0.0], [-0.967, -1.004, 37.866]], "species": ["Zr", "Zr", "Zr", "Si", "Si", "Si", "Si", "Si", "Si", "Zr", "Zr", "Zr", "C", "C", "C", "C", "C", "Si", "Si", "Si", "Si", "Si", "C", "C", "C", "C", "C", "Si", "Si", "Si", "Si", "Si", "C", "C", "C", "C", "C", "Si", "Si", "Si", "Si", "Si", "C", "C", "C", "C", "C", "Si", "Si", "Si", "Si", "Si", "C", "C", "C", "C", "C", "Si", "Si", "Si", "Si", "Si", "C", "C", "C", "C", "C", "Si", "Si", "Si", "Si", "Si", "C", "C", "C", "C", "C", "Si", "Si", "Si", "Si", "Si", "C", "C", "C", "C", "C", "Si", "Si", "Si", "Si", "Si", "C", "C", "C", "C", "C", "Si", "Si", "Si", "Si", "Si", "Zr", "Si", "Si", "Si", "Si", "Si", "Zr", "Zr", "Zr", "Si", "Si", "Si", "Si", "Si", "Si", "Zr", "Zr", "Zr", "Si", "Si", "Si", "Si", "Si", "Si"], "cartesian_positions_angstrom": [[-7.5, -0.112, -15.538], [-2.366, -0.125, -15.538], [-4.936, 2.541, -15.525], [-4.942, -0.137, -14.71], [-2.375, 2.544, -14.696], [-7.502, 2.558, -14.664], [-3.663, 1.169, -13.23], [-1.067, 3.805, -13.205], [-6.234, -1.396, -13.168], [-6.201, 1.283, -12.335], [-3.601, 3.816, -12.292], [-1.168, 1.112, -12.267], [-3.049, -0.056, -10.434], [-7.675, -2.661, -10.442], [-4.636, 2.683, -10.425], [-1.566, 2.604, -10.431], [-6.145, 0.084, -10.322], [-1.519, 4.391, -9.821], [-3.103, 1.736, -9.819], [-7.651, -0.861, -9.777], [-4.645, -0.853, -9.756], [-6.15, 1.84, -9.692], [-1.53, 4.42, -7.9], [-3.085, 1.757, -7.897], [-7.691, -0.891, -7.873], [-4.611, -0.888, -7.861], [-6.153, 1.797, -7.826], [-1.544, 0.873, -7.27], [-3.069, 3.537, -7.266], [-0.006, 3.55, -7.242], [-4.609, 0.889, -7.237], [-6.153, -1.762, -7.224], [-1.539, 0.882, -5.36], [-6.152, -1.77, -5.335], [-7.691, 0.885, -5.345], [-3.074, 3.546, -5.358], [-4.613, 0.887, -5.342], [-7.694, -0.89, -4.727], [-4.61, -0.889, -4.727], [-6.152, 1.775, -4.726], [-1.54, 4.437, -4.731], [-3.073, 1.774, -4.731], [-7.69, -0.888, -2.836], [-4.614, -0.888, -2.836], [-6.152, 1.776, -2.836], [-1.538, 4.44, -2.836], [-3.076, 1.776, -2.836], [-6.152, 0.0, -2.205], [-3.076, 0.0, -2.205], [-4.614, 2.664, -2.205], [0.0, 0.0, -2.205], [-1.538, 2.664, -2.205], [-6.152, 0.0, -0.312], [-3.076, 0.0, -0.312], [-4.614, 2.664, -0.312], [0.0, 0.0, -0.312], [-1.538, 2.664, -0.312], [-7.69, -0.888, 0.312], [-4.614, -0.888, 0.312], [-6.152, 1.776, 0.312], [-1.538, 4.44, 0.312], [-3.076, 1.776, 0.312], [-7.69, -0.888, 2.199], [-4.614, -0.888, 2.199], [-6.152, 1.776, 2.199], [-1.538, 4.44, 2.199], [-3.076, 1.776, 2.199], [-1.538, 0.888, 2.83], [-6.152, -1.776, 2.83], [-7.69, 0.888, 2.83], [-3.076, 3.552, 2.83], [-4.614, 0.888, 2.83], [-1.532, 0.893, 4.73], [-6.15, -1.778, 4.736], [-7.687, 0.89, 4.726], [-3.079, 3.556, 4.728], [-4.612, 0.889, 4.726], [-7.682, -0.88, 5.352], [-4.617, -0.881, 5.352], [-6.149, 1.769, 5.351], [-1.537, 4.441, 5.34], [-3.074, 1.778, 5.34], [-3.074, 1.778, 7.224], [-1.535, 4.438, 7.226], [-7.679, -0.875, 7.256], [-6.147, 1.769, 7.254], [-4.617, -0.877, 7.256], [-7.69, 2.669, 7.845], [-4.605, 2.67, 7.855], [-3.064, 0.005, 7.859], [-1.545, 2.662, 7.862], [-6.146, 0.002, 7.918], [-7.692, 2.669, 9.712], [-4.6, 2.672, 9.729], [-3.038, -0.003, 9.745], [-1.563, 2.649, 9.757], [-6.14, 0.011, 9.93], [-1.499, 4.418, 10.368], [-6.154, 1.872, 10.377], [-3.104, 1.749, 10.398], [-0.074, 1.731, 10.437], [-4.512, -0.917, 10.445], [-6.402, 0.074, 12.654], [-5.944, 2.736, 12.6], [-1.168, 4.34, 12.68], [-3.557, 1.66, 12.758], [-0.997, 1.336, 12.781], [-3.818, -1.2, 12.805], [-2.09, 2.892, 14.816], [-7.235, -2.54, 14.9], [-4.548, 0.228, 15.051], [-7.133, 0.151, 15.591], [-4.639, 2.889, 15.725], [-2.05, 0.209, 15.717], [-3.34, -1.124, 17.244], [-0.756, 1.576, 17.171], [-5.924, 1.513, 17.2], [-3.333, 1.543, 18.044], [-0.768, 4.219, 18.046], [-5.908, -1.128, 18.058], [-2.053, 2.877, 20.18], [-7.186, -2.443, 20.192], [-4.62, 0.214, 20.184], [-4.626, 2.859, 20.196], [-2.055, 0.212, 20.191], [-7.189, 0.203, 20.201]]}}], "notes_on_the_results": {"notes": ["the chemical potentials given are in the middle of the range that the two crystals allow; the search could add or remove atoms at those, as if from a reservoir, and the interface energy includes what that gained; had the two crystals been their only source, with pure elements left over, the same cells would give about 2.0 J/m², or less if those elements reacted in turn"]}, "run_times": ["structure search with the learned potential PET-MAD (126 atoms): 769 s on 16 vCPUs (AMD EPYC).", "r²SCAN relaxation in our DFT code (126 atoms): 97 s on 16 vCPUs (AMD EPYC).", "r²SCAN single point in our DFT code (126 atoms): 166 s on 16 vCPUs (AMD EPYC)."]}